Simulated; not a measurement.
{"formula": "Sc2CoAs2", "space_group": "P6_3/mmc", "property": "orbital make-up of the electronic states", "method": {"name": "r²SCAN, with Löwdin's projections of the states", "program": "our DFT code", "known_error": "In our tests on 61 crystals, our DFT code and VASP agreed within 0.05 eV on a centre and 1 point on a share nine times in ten, but another choice of orbitals often changes a share by 10 to 60% of itself, and typically moves a centre by 0.1 eV, or by 0.3 for an early metal's d and 0.7 for a metal's p."}, "notes": ["Our DFT code projects the states on free atoms' orbitals, made orthogonal by Löwdin's method, and our own script averages over energy, so counts and shares are approximate.", "A shell's centre is the mean energy of the middle 80% of its filled states, over all its element's atoms, and its marks are the means around their 10% and 90% points. Its count includes its share of the bonds, so a formally empty shell has one too.", "Energies are from the Fermi level, and states are counted down to −12 eV, or −17 for Sc 3d, As 4s and As 4p. A shell may have gaps between its marks, so its centre is a mean and needn't be a level. Weight in a distant band can pull a mark far out, and the centre too.", "Densities of states are of both spins, and are converged to about 5%, except beside narrow peaks and in dips. Those at the Fermi level are averaged over about 0.1 eV, so beside a steep edge they take in its tail.", "The rest of the states lies in shells that aren't named, such as most elements' outer s, or in no orbital, as between the atoms. Most metals' empty p shells aren't projected on, so their neighbours' counts and shares take in part of that weight.", "The d shell of Sc is wide enough to take in part of the neighbours' states, so its weight in the filled states and at the Fermi level can be too high.", "The remaining notes are on the crystal's structure and ground state.", "r²SCAN puts the magnetic metals Cr, Fe and Co too low in energy beside many of their compounds, so one that has been made can seem unstable, most of all where that element is among its competing phases.", "A non-collinear magnetic order, of which none was calculated, may be lower.", "r²SCAN can give a metal moments that are too large, or that the real one lacks, and can choose the wrong order."], "values": {"filled_shells": {"Sc 3d": {"electrons_per_atom": 1.9, "centre_eV": -2.61, "lower_mark_eV": null, "upper_mark_eV": -0.5}, "Co 3d": {"electrons_per_atom": 7.9, "centre_eV": -1.99, "lower_mark_eV": -4.1, "upper_mark_eV": -0.6}, "As 4s": {"electrons_per_atom": 1.6, "centre_eV": -11.53, "lower_mark_eV": -12.4, "upper_mark_eV": -9.7}, "As 4p": {"electrons_per_atom": 4.1, "centre_eV": -3.57, "lower_mark_eV": -5.5, "upper_mark_eV": -1.4}}, "states_at_the_fermi_level_per_eV_per_atom": 0.18, "mean_states_per_eV_per_atom_in_ranges_from_the_fermi_level": {"−1.5 to 0 eV": 0.6, "−0.3 to 0 eV": 0.19, "0 to 0.3 eV": 0.28, "0 to 1.5 eV": 0.44}, "shares_at_the_fermi_level_percent": {"Sc 3d": 55, "Co 3d": 24, "As 4p": 12, "the rest": 8}, "states_at_the_fermi_level_per_eV_per_atom_of_its_element": {"Sc 3d": 0.25, "Co 3d": 0.21, "As 4s": 0.002, "As 4p": 0.056}}, "structure": {"cell": {"a": 4.061, "c": 12.265}, "sites": [["Sc", "4f", "1/3", "2/3", 0.6177], ["Co", "2b", 0, 0, 0.25], ["As", "2a", 0, 0, 0], ["As", "2c", "1/3", "2/3", 0.25]], "relaxed_in": "r²SCAN", "starting_structure": "a calculated one from the Alexandria database"}, "ground_state": {"method": "r²SCAN", "program": "our DFT code", "energy_above_hull_meV_per_atom": 145, "magnetic_order": "antiferromagnetic"}, "notes_on_the_results": {"notes": ["Part of Sc 3d lies far down, among the s bands, which pull its lower mark down to −7.5 eV, so that isn't given as a value.", "Within 1.5 eV of the Fermi level the density of states, per eV and atom and averaged over about 0.1 eV, is highest (1.12) at −0.60 eV. It stays above half of that from −0.88 to −0.38 eV. Within 1.5 eV of the Fermi level it is lowest (0.17) at −0.05 eV."]}, "run_times": {"this_property": ["Our DFT code, r²SCAN single point with density of states (20 atoms, 135 k-points, 960-point k-mesh for the density of states, spin-polarised): 3.0 min on 16 vCPUs (Intel Xeon)."]}}